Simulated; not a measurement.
{"material": "amorphous Sn₆₂In₂₁Al₁₇ oxide", "family": "amorphous oxide semiconductors", "design": {"base": "Sn", "second": "In", "second_percent": 21, "third": "Al", "third_percent": 17, "fourth": null, "fourth_percent": 0}, "nominal_atomic_percent": {"Al": 6.05, "In": 7.47, "O": 64.41, "Sn": 22.06}, "method": "One cell of this glass, which learned potentials quenched from the melt and DFT then relaxed. One cell's values scatter about the glass's. Springs kept the hot anions from pairing. So fast a quench leaves more disorder than a real glass has, and the composition may really crystallise or unmix. VASP then calculated the cells in r²SCAN+rVV10 at one k-point, without spin. A cell counts as relaxed if no force is over 0.15 eV/Å. A learned potential proposes how the ions follow a strain or a field, and directions in which it slides are pinned. That can leave one cell's modulus a fifth too high. The moduli are Voigt's averages, an upper bound. Neighbours are counted within 1.32 times the cation's usual distance to its three nearest anions, and their means are over the cations. The mean bond length averages each kind of bond's median. The formation energy is from the elements' crystals and molecules, whose runs had their own cutoff and k-meshes, with no correction. The electrons' responses are plain r²SCAN's. ε∞ is from our DFT code, by perturbation theory on a 3×3×3 mesh, with the cells as VASP had relaxed them. The ions' part of κ is VASP's, with Born charges from a finite field at one k-point. The spectrum is VASP's, of independent electrons on a 3×3×3 mesh, with the empty bands raised by HSE06's shift. Tauc's line is fitted where α is 30,000 to 200,000 per cm, and no gap is given where it ends well below the cells' lowest transitions. The index is at 633 nm, from our DFT code's ε∞, with that spectrum's dispersion.", "check_against_measurements": {"summary": "Against measurements on dense films and bulk glasses of oxides and oxynitrides, this method's mean error, and its root-mean-square error in a change, were: density 1% low and 5% (45 cases); Young's modulus 18% low and 21% (29 cases); index 1% high and 3% (34 cases); dielectric constant κ 3% low and 37% (76 cases); Tauc gap 13% low and 23% (31 cases, and 1 with no value). Over amorphous materials of all sorts, they were 1% high and 2% for 50 bond lengths, and 1% high and 13% for 53 coordination numbers. No formation energy or thermal conductivity was compared. Those cases had ε∞ from VASP's finite field at one k-point, so the index and κ with our DFT code's ε∞ haven't been compared with measurements.", "properties": {"density": {"bar": "met", "least_change_taken_as_resolved": "12%"}, "Young's modulus": {"bar": "missed, with an error in a change of 21% (23% among films), against a bar of 11% and 64% for predicting no change", "least_change_taken_as_resolved": "26%"}, "refractive index": {"bar": "missed, with an error in a change of 4.1% among films, against a bar of 3.5% and 19% for predicting no change", "least_change_taken_as_resolved": "7%"}, "dielectric constant κ": {"bar": "missed, with an error in a change of 37% (45% among films), against a bar of 15% and 90% for predicting no change", "least_change_taken_as_resolved": "57%"}, "mean bond length": {"bar": "missed, with an error in a change of 2.7% among films, against a bar of 2% and 22% for predicting no change", "least_change_taken_as_resolved": "4%"}, "mean coordination number": {"bar": "missed, with an error in a change of 13% (15% among films), against a bar of 10% and 69% for predicting no change", "least_change_taken_as_resolved": "17%"}}}, "atoms_in_the_cell": {"Al": 6, "In": 8, "O": 67, "Sn": 23}, "density_g_per_cm3": 6.459, "youngs_modulus_gpa": 139.541, "mean_coordination": 5.892, "mean_bond_length_angstrom": 2.062, "formation_energy_ev_per_atom": -1.978, "static_dielectric_constant": 15.206, "refractive_index": 2.126, "bulk_modulus_gpa": 104.059, "shear_modulus_gpa": 54.657, "electronic_dielectric_constant": 4.299, "hse06_gap_between_levels_at_gamma_ev": 2.233, "failures": [], "structure_from_the_learned_potential": {"cubic_cell_side_angstrom": 10.792, "positions_angstrom": {"Al": [[10.23, 3.998, 6.392], [1.752, 1.503, 10.127], [0.872, 9.349, 5.831], [0.217, 5.859, 0.898], [7.709, 10.472, 1.371], [5.075, 10.639, 2.885]], "In": [[2.968, 1.147, 3.995], [8.51, 1.407, 6.416], [8.872, 4.652, 9.056], [2.343, 8.551, 2.913], [6.634, 4.652, 1.013], [6.079, 7.648, 2.166], [0.809, 8.985, 0.221], [6.973, 2.356, 3.556]], "O": [[7.999, 3.027, 10.077], [2.871, 9.117, 9.955], [10.294, 0.878, 7.45], [10.781, 5.318, 2.584], [8.853, 9.886, 2.787], [7.83, 0.587, 8.537], [5.887, 7.899, 6.882], [5.461, 3.119, 0.14], [9.624, 6.68, 8.954], [6.911, 10.733, 6.156], [5.025, 1.045, 4.29], [6.609, 2.462, 5.708], [2.616, 3.07, 3.328], [4.242, 7.101, 9.127], [6.662, 0.533, 2.505], [3.513, 1.175, 10.375], [2.262, 4.978, 7.362], [8.916, 7.157, 4.714], [1.521, 8.1, 4.713], [8.477, 8.87, 6.715], [1.276, 0.413, 4.852], [0.007, 2.178, 2.508], [4.528, 6.866, 3.74], [2.096, 5.304, 4.448], [10.139, 9.82, 5.031], [0.951, 10.018, 2.213], [2.195, 7.506, 1.202], [4.359, 9.993, 6.397], [1.439, 5.853, 10.362], [0.515, 8.003, 7.002], [5.273, 6.322, 0.802], [5.077, 9.955, 8.772], [6.396, 8.828, 4.014], [9.673, 9.266, 9.834], [2.022, 2.31, 8.488], [7.127, 4.778, 4.3], [7.752, 5.963, 7.234], [7.367, 5.818, 10.08], [3.325, 7.57, 6.549], [3.803, 9.639, 3.88], [8.128, 3.478, 2.098], [3.337, 2.037, 6.222], [1.877, 2.982, 0.339], [1.865, 10.172, 7.15], [5.752, 4.641, 7.965], [0.928, 10.771, 9.986], [7.723, 6.248, 2.031], [8.957, 0.734, 0.631], [5.226, 2.075, 8.057], [3.813, 0.95, 2.068], [10.01, 4.583, 0.17], [5.27, 3.588, 2.708], [3.493, 4.389, 9.531], [4.796, 9.306, 1.605], [7.135, 8.183, 9.156], [6.322, 0.269, 0.011], [9.73, 4.056, 4.557], [8.568, 3.502, 6.964], [10.64, 4.058, 8.164], [4.682, 4.501, 5.652], [3.259, 4.864, 1.673], [7.446, 8.751, 0.95], [10.638, 2.166, 10.038], [8.822, 1.32, 4.371], [10.23, 7.424, 0.851], [10.6, 5.716, 6.189], [0.716, 2.924, 5.737]], "Sn": [[1.449, 4.174, 9.282], [9.551, 2.713, 0.861], [9.452, 7.155, 7.003], [4.437, 10.259, 10.697], [6.1, 6.561, 8.543], [5.177, 1.057, 6.263], [4.75, 8.326, 5.218], [3.972, 4.842, 3.706], [6.444, 1.876, 9.666], [0.766, 3.773, 3.73], [8.591, 7.657, 10.482], [3.912, 3.806, 7.531], [10.389, 0.306, 3.4], [8.83, 5.51, 3.506], [3.425, 6.19, 0.056], [1.409, 1.362, 6.814], [9.787, 0.415, 9.438], [3.736, 2.838, 1.188], [1.676, 6.477, 6.052], [6.803, 4.432, 6.191], [6.868, 9.56, 7.788], [3.411, 8.988, 8.018], [8.325, 9.077, 4.596]]}}, "structure_relaxed_by_dft": {"cubic_cell_side_angstrom": 10.788, "positions_angstrom": {"Al": [[10.223, 3.999, 6.389], [1.755, 1.499, 10.116], [0.87, 9.353, 5.83], [0.216, 5.86, 0.898], [7.71, 10.464, 1.366], [5.072, 10.627, 2.883]], "In": [[2.958, 1.133, 3.98], [8.512, 1.401, 6.412], [8.861, 4.646, 9.051], [2.349, 8.531, 2.916], [6.637, 4.645, 1.018], [6.086, 7.639, 2.172], [0.812, 8.988, 0.224], [6.971, 2.342, 3.543]], "O": [[7.996, 3.017, 10.072], [2.861, 9.1, 9.951], [10.295, 0.878, 7.449], [10.785, 5.318, 2.583], [8.852, 9.876, 2.786], [7.826, 0.589, 8.531], [5.887, 7.892, 6.877], [5.459, 3.111, 0.146], [9.625, 6.679, 8.964], [6.908, 10.725, 6.144], [5.014, 1.046, 4.277], [6.604, 2.468, 5.691], [2.615, 3.06, 3.323], [4.24, 7.09, 9.126], [6.661, 0.518, 2.505], [3.516, 1.163, 10.35], [2.269, 4.982, 7.363], [8.93, 7.174, 4.708], [1.515, 8.097, 4.714], [8.472, 8.869, 6.726], [1.271, 0.406, 4.85], [0.004, 2.181, 2.511], [4.508, 6.867, 3.74], [2.094, 5.294, 4.455], [10.13, 9.827, 5.041], [0.955, 10.014, 2.218], [2.191, 7.496, 1.2], [4.359, 9.992, 6.392], [1.437, 5.843, 10.36], [0.521, 8.004, 7.008], [5.271, 6.317, 0.81], [5.071, 9.942, 8.77], [6.39, 8.824, 4.02], [9.66, 9.265, 9.824], [2.028, 2.307, 8.481], [7.116, 4.842, 4.304], [7.75, 5.967, 7.23], [7.354, 5.809, 10.076], [3.322, 7.566, 6.549], [3.8, 9.636, 3.88], [8.124, 3.466, 2.101], [3.338, 2.05, 6.22], [1.878, 2.972, 0.339], [1.867, 10.173, 7.144], [5.754, 4.631, 7.961], [0.928, 10.764, 9.977], [7.735, 6.251, 2.02], [8.955, 0.735, 0.634], [5.232, 2.07, 8.046], [3.817, 0.944, 2.049], [9.993, 4.587, 0.178], [5.279, 3.591, 2.714], [3.498, 4.377, 9.528], [4.796, 9.294, 1.606], [7.128, 8.182, 9.159], [6.323, 0.261, 0.008], [9.72, 4.062, 4.556], [8.562, 3.5, 6.956], [10.632, 4.051, 8.162], [4.681, 4.512, 5.651], [3.252, 4.863, 1.673], [7.444, 8.746, 0.954], [10.638, 2.166, 10.035], [8.828, 1.332, 4.363], [10.231, 7.429, 0.851], [10.593, 5.718, 6.188], [0.713, 2.926, 5.733]], "Sn": [[1.449, 4.167, 9.275], [9.551, 2.713, 0.861], [9.453, 7.159, 7.018], [4.431, 10.248, 10.696], [6.097, 6.556, 8.54], [5.173, 1.059, 6.247], [4.748, 8.322, 5.218], [3.972, 4.841, 3.706], [6.433, 1.874, 9.665], [0.765, 3.773, 3.73], [8.586, 7.653, 10.484], [3.913, 3.799, 7.527], [10.382, 0.307, 3.393], [8.836, 5.528, 3.509], [3.425, 6.187, 0.057], [1.411, 1.363, 6.806], [9.78, 0.419, 9.433], [3.731, 2.841, 1.192], [1.674, 6.474, 6.053], [6.803, 4.434, 6.181], [6.865, 9.561, 7.791], [3.403, 8.991, 8.01], [8.319, 9.082, 4.604]]}}, "run_times": ["r²SCAN response to a field in our DFT code, 4 runs (101 to 104 atoms): 26 to 29 s each on one H100."]}